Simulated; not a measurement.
{"material": "amorphous Sn₀.₈Ga₀.₂O₁.₉ on GaN", "family": "amorphous insulators on GaN and silicon carbide", "design": {"channel": "GaN", "host": "Sn", "guest": "Ga", "share": 0.2, "nitrogen": 0}, "what": "one periodic stack of amorphous Sn₀.₈Ga₀.₂O₁.₉ and GaN(0001), with two interfaces", "formula": "Ga128Sn32H18N120O85", "method": "Quenched from the melt with the learned potential PET-MAD, and partly relaxed in r²SCAN with the channel's inner planes held. The barriers use this stack's line-up, HSE06 edges for the channel, and dielectric-dependent PBE0 edges for the vibrating glass. The channel is two mirrored halves, whose backs are capped with hydrogen and face each other across a gap.", "check_against_measurements": {"summary": "Barriers for holes were compared with 18 photoemission values from three groups, mostly of simple oxides on GaN. A change of insulator within one group's values was 0.63 eV off, against 1.03 eV for predicting no change, but among the metal oxides alone it was hardly better than predicting no change. Barriers for electrons failed the same check (1.6 eV off, no better than no change), and oxynitrides, the interface's own dipole and the other properties are unchecked.", "properties": {"barrier for holes": {"bar": "missed, with an error in a change of 0.63 eV, where 0.5 was allowed and predicting no change gives 1.03", "least_change_taken_as_resolved": "0.65 eV"}}, "failed": {"barrier for electrons": "an error in a change of 1.63 eV, against a bar of 0.50 and 1.60 for predicting no change"}}, "caveats": ["The hybrid's gaps of these glasses can miss those of real films by about 2 eV either way. Silica's is 9.9 eV against a measured 8.9 (Afanas'ev and Stesmans, 2000), and MgO's barriers on GaN are 2.3 eV for holes and 0.1 for electrons, against a measured 1.2 and 2.8 (Supardan and colleagues, 2019)."], "caution": "Some of these results are doubtful; see the notes after them.", "quench_ps": 13.8, "barriers_ev": {"electrons": -0.41, "holes": 0.318}, "r2scan_gap_at_one_k_point_ev": 1.216, "largest_force_left_ev_angstrom": 0.075, "structure_from_learned_potential": {"lattice_angstrom": [[9.567, 5.524, 0.0], [-9.567, 5.524, 0.0], [0.0, 0.0, 46.384]], "sites_fractional": [["Ga", 0.0022, 0.4951, 0.6054], ["Ga", 0.1707, 0.8294, 0.6064], ["Ga", 0.0064, 0.004, 0.6056], ["Ga", 0.17, 0.3325, 0.6046], ["Ga", 0.3381, 0.6687, 0.6024], ["Ga", 0.3339, 0.1633, 0.6029], ["Ga", 0.5001, 0.4977, 0.6061], ["Ga", 0.6709, 0.8302, 0.604], ["Ga", 0.5048, 0.0014, 0.605], ["Ga", 0.666, 0.3312, 0.6064], ["Ga", 0.834, 0.663, 0.606], ["Ga", 0.8316, 0.1594, 0.6081], ["N", 0.1678, 0.664, 0.5905], ["N", 0.3343, 0.9946, 0.5908], ["N", 0.1693, 0.167, 0.5901], ["N", 0.3354, 0.4998, 0.5906], ["N", 0.5066, 0.8366, 0.5906], ["N", 0.5, 0.3326, 0.5909], ["N", 0.6686, 0.6612, 0.5909], ["N", 0.8377, 0.9982, 0.5909], ["N", 0.67, 0.1667, 0.5917], ["N", 0.8348, 0.4974, 0.5918], ["N", 0.0032, 0.8324, 0.5932], ["N", 0.9992, 0.3265, 0.5923], ["Ga", 0.1662, 0.6663, 0.5489], ["Ga", 0.3332, 0.9986, 0.549], ["Ga", 0.1666, 0.1667, 0.5487], ["Ga", 0.3339, 0.4995, 0.5489], ["Ga", 0.5015, 0.8345, 0.5488], ["Ga", 0.5005, 0.3339, 0.5493], ["Ga", 0.6669, 0.6655, 0.5492], ["Ga", 0.8343, 0.0006, 0.5494], ["Ga", 0.6677, 0.167, 0.5497], ["Ga", 0.8332, 0.4994, 0.5497], ["Ga", 0.0004, 0.8333, 0.5501], ["Ga", 0.9993, 0.3318, 0.5499], ["N", 0.0, 0.5, 0.5351], ["N", 0.1667, 0.8333, 0.5351], ["N", 0.0, 0.0, 0.5351], ["N", 0.1667, 0.3333, 0.5351], ["N", 0.3333, 0.6667, 0.5351], ["N", 0.3333, 0.1667, 0.5351], ["N", 0.5, 0.5, 0.5351], ["N", 0.6667, 0.8333, 0.5351], ["N", 0.5, 0.0, 0.5351], ["N", 0.6667, 0.3333, 0.5351], ["N", 0.8333, 0.6667, 0.5351], ["N", 0.8333, 0.1667, 0.5351], ["Ga", 0.0, 0.5, 0.4929], ["Ga", 0.1667, 0.8333, 0.4929], ["Ga", 0.0, 0.0, 0.4929], ["Ga", 0.1667, 0.3333, 0.4929], ["Ga", 0.3333, 0.6667, 0.4929], ["Ga", 0.3333, 0.1667, 0.4929], ["Ga", 0.5, 0.5, 0.4929], ["Ga", 0.6667, 0.8333, 0.4929], ["Ga", 0.5, 0.0, 0.4929], ["Ga", 0.6667, 0.3333, 0.4929], ["Ga", 0.8333, 0.6667, 0.4929], ["Ga", 0.8333, 0.1667, 0.4929], ["N", 0.1667, 0.6667, 0.4791], ["N", 0.3333, 1.0, 0.4791], ["N", 0.1667, 0.1667, 0.4791], ["N", 0.3333, 0.5, 0.4791], ["N", 0.5, 0.8333, 0.4791], ["N", 0.5, 0.3333, 0.4791], ["N", 0.6667, 0.6667, 0.4791], ["N", 0.8333, 1.0, 0.4791], ["N", 0.6667, 0.1667, 0.4791], ["N", 0.8333, 0.5, 0.4791], ["N", 0.0, 0.8333, 0.4791], ["N", 1.0, 0.3333, 0.4791], ["Ga", 0.1667, 0.6667, 0.4369], ["Ga", 0.3333, 1.0, 0.4369], ["Ga", 0.1667, 0.1667, 0.4369], ["Ga", 0.3333, 0.5, 0.4369], ["Ga", 0.5, 0.8333, 0.4369], ["Ga", 0.5, 0.3333, 0.4369], ["Ga", 0.6667, 0.6667, 0.4369], ["Ga", 0.8333, 1.0, 0.4369], ["Ga", 0.6667, 0.1667, 0.4369], ["Ga", 0.8333, 0.5, 0.4369], ["Ga", 0.0, 0.8333, 0.4369], ["Ga", 1.0, 0.3333, 0.4369], ["N", 0.0, 0.5, 0.4231], ["N", 0.1667, 0.8333, 0.4231], ["N", 0.0, 0.0, 0.4231], ["N", 0.1667, 0.3333, 0.4231], ["N", 0.3333, 0.6667, 0.4231], ["N", 0.3333, 0.1667, 0.4231], ["N", 0.5, 0.5, 0.4231], ["N", 0.6667, 0.8333, 0.4231], ["N", 0.5, 0.0, 0.4231], ["N", 0.6667, 0.3333, 0.4231], ["N", 0.8333, 0.6667, 0.4231], ["N", 0.8333, 0.1667, 0.4231], ["Ga", 0.0, 0.5, 0.3809], ["Ga", 0.1667, 0.8333, 0.3809], ["Ga", 0.0, 0.0, 0.3809], ["Ga", 0.1667, 0.3333, 0.3809], ["Ga", 0.3333, 0.6667, 0.3809], ["Ga", 0.3333, 0.1667, 0.3809], ["Ga", 0.5, 0.5, 0.3809], ["Ga", 0.6667, 0.8333, 0.3809], ["Ga", 0.5, 0.0, 0.3809], ["Ga", 0.6667, 0.3333, 0.3809], ["Ga", 0.8333, 0.6667, 0.3809], ["Ga", 0.8333, 0.1667, 0.3809], ["N", 0.1667, 0.6667, 0.3671], ["N", 0.3333, 1.0, 0.3671], ["N", 0.1667, 0.1667, 0.3671], ["N", 0.3333, 0.5, 0.3671], ["N", 0.5, 0.8333, 0.3671], ["N", 0.5, 0.3333, 0.3671], ["N", 0.6667, 0.6667, 0.3671], ["N", 0.8333, 1.0, 0.3671], ["N", 0.6667, 0.1667, 0.3671], ["N", 0.8333, 0.5, 0.3671], ["N", 0.0, 0.8333, 0.3671], ["N", 1.0, 0.3333, 0.3671], ["H", 0.3333, 1.0, 0.3451], ["H", 0.1667, 0.1667, 0.3451], ["H", 0.3333, 0.5, 0.3451], ["H", 0.5, 0.8333, 0.3451], ["H", 0.6667, 0.6667, 0.3451], ["H", 0.6667, 0.1667, 0.3451], ["H", 0.8333, 0.5, 0.3451], ["H", 0.0, 0.8333, 0.3451], ["H", 1.0, 0.3333, 0.3451], ["Ga", 0.9951, 0.4956, 0.0011], ["Ga", 0.1629, 0.8263, 0.9988], ["Ga", 0.0006, 0.9971, 0.0012], ["Ga", 0.1655, 0.3293, 0.0011], ["Ga", 0.3288, 0.6614, 0.0029], ["Ga", 0.3334, 0.1706, 0.0017], ["Ga", 0.4969, 0.5004, 0.9993], ["Ga", 0.666, 0.8319, 0.9997], ["Ga", 0.4988, 0.9987, 0.0059], ["Ga", 0.6635, 0.3369, 0.0001], ["Ga", 0.8329, 0.6647, 0.999], ["Ga", 0.8355, 0.1628, 0.0001], ["N", 0.1625, 0.6629, 0.0145], ["N", 0.3305, 0.9975, 0.0128], ["N", 0.1641, 0.1628, 0.0153], ["N", 0.3316, 0.4964, 0.0148], ["N", 0.4988, 0.832, 0.0146], ["N", 0.5, 0.3365, 0.0149], ["N", 0.6659, 0.6655, 0.0131], ["N", 0.8318, 0.9957, 0.0142], ["N", 0.6667, 0.1676, 0.0125], ["N", 0.8309, 0.4986, 0.0143], ["N", 0.0, 0.8299, 0.0138], ["N", 0.998, 0.3307, 0.0144], ["Ga", 0.1656, 0.6662, 0.0563], ["Ga", 0.3312, 0.9994, 0.0563], ["Ga", 0.1659, 0.1663, 0.0566], ["Ga", 0.3335, 0.4986, 0.0564], ["Ga", 0.5005, 0.8322, 0.057], ["Ga", 0.5005, 0.3346, 0.0563], ["Ga", 0.6669, 0.6661, 0.0554], ["Ga", 0.8333, 0.9993, 0.056], ["Ga", 0.6685, 0.1687, 0.0562], ["Ga", 0.8333, 0.5005, 0.056], ["Ga", 0.9997, 0.8325, 0.0558], ["Ga", 0.0003, 0.3334, 0.0562], ["N", 0.0, 0.5, 0.0698], ["N", 0.1667, 0.8333, 0.0698], ["N", 0.0, 0.0, 0.0698], ["N", 0.1667, 0.3333, 0.0698], ["N", 0.3333, 0.6667, 0.0698], ["N", 0.3333, 0.1667, 0.0698], ["N", 0.5, 0.5, 0.0698], ["N", 0.6667, 0.8333, 0.0698], ["N", 0.5, 0.0, 0.0698], ["N", 0.6667, 0.3333, 0.0698], ["N", 0.8333, 0.6667, 0.0698], ["N", 0.8333, 0.1667, 0.0698], ["Ga", 0.0, 0.5, 0.112], ["Ga", 0.1667, 0.8333, 0.112], ["Ga", 0.0, 0.0, 0.112], ["Ga", 0.1667, 0.3333, 0.112], ["Ga", 0.3333, 0.6667, 0.112], ["Ga", 0.3333, 0.1667, 0.112], ["Ga", 0.5, 0.5, 0.112], ["Ga", 0.6667, 0.8333, 0.112], ["Ga", 0.5, 0.0, 0.112], ["Ga", 0.6667, 0.3333, 0.112], ["Ga", 0.8333, 0.6667, 0.112], ["Ga", 0.8333, 0.1667, 0.112], ["N", 0.1667, 0.6667, 0.1258], ["N", 0.3333, 1.0, 0.1258], ["N", 0.1667, 0.1667, 0.1258], ["N", 0.3333, 0.5, 0.1258], ["N", 0.5, 0.8333, 0.1258], ["N", 0.5, 0.3333, 0.1258], ["N", 0.6667, 0.6667, 0.1258], ["N", 0.8333, 1.0, 0.1258], ["N", 0.6667, 0.1667, 0.1258], ["N", 0.8333, 0.5, 0.1258], ["N", 0.0, 0.8333, 0.1258], ["N", 1.0, 0.3333, 0.1258], ["Ga", 0.1667, 0.6667, 0.168], ["Ga", 0.3333, 1.0, 0.168], ["Ga", 0.1667, 0.1667, 0.168], ["Ga", 0.3333, 0.5, 0.168], ["Ga", 0.5, 0.8333, 0.168], ["Ga", 0.5, 0.3333, 0.168], ["Ga", 0.6667, 0.6667, 0.168], ["Ga", 0.8333, 1.0, 0.168], ["Ga", 0.6667, 0.1667, 0.168], ["Ga", 0.8333, 0.5, 0.168], ["Ga", 0.0, 0.8333, 0.168], ["Ga", 1.0, 0.3333, 0.168], ["N", 0.0, 0.5, 0.1818], ["N", 0.1667, 0.8333, 0.1818], ["N", 0.0, 0.0, 0.1818], ["N", 0.1667, 0.3333, 0.1818], ["N", 0.3333, 0.6667, 0.1818], ["N", 0.3333, 0.1667, 0.1818], ["N", 0.5, 0.5, 0.1818], ["N", 0.6667, 0.8333, 0.1818], ["N", 0.5, 0.0, 0.1818], ["N", 0.6667, 0.3333, 0.1818], ["N", 0.8333, 0.6667, 0.1818], ["N", 0.8333, 0.1667, 0.1818], ["Ga", 0.0, 0.5, 0.224], ["Ga", 0.1667, 0.8333, 0.224], ["Ga", 0.0, 0.0, 0.224], ["Ga", 0.1667, 0.3333, 0.224], ["Ga", 0.3333, 0.6667, 0.224], ["Ga", 0.3333, 0.1667, 0.224], ["Ga", 0.5, 0.5, 0.224], ["Ga", 0.6667, 0.8333, 0.224], ["Ga", 0.5, 0.0, 0.224], ["Ga", 0.6667, 0.3333, 0.224], ["Ga", 0.8333, 0.6667, 0.224], ["Ga", 0.8333, 0.1667, 0.224], ["N", 0.1667, 0.6667, 0.2378], ["N", 0.3333, 1.0, 0.2378], ["N", 0.1667, 0.1667, 0.2378], ["N", 0.3333, 0.5, 0.2378], ["N", 0.5, 0.8333, 0.2378], ["N", 0.5, 0.3333, 0.2378], ["N", 0.6667, 0.6667, 0.2378], ["N", 0.8333, 1.0, 0.2378], ["N", 0.6667, 0.1667, 0.2378], ["N", 0.8333, 0.5, 0.2378], ["N", 0.0, 0.8333, 0.2378], ["N", 1.0, 0.3333, 0.2378], ["H", 0.3333, 1.0, 0.2598], ["H", 0.1667, 0.1667, 0.2598], ["H", 0.3333, 0.5, 0.2598], ["H", 0.5, 0.8333, 0.2598], ["H", 0.6667, 0.6667, 0.2598], ["H", 0.6667, 0.1667, 0.2598], ["H", 0.8333, 0.5, 0.2598], ["H", 0.0, 0.8333, 0.2598], ["H", 1.0, 0.3333, 0.2598], ["O", 0.9086, 0.8263, 0.7927], ["O", 0.0127, 0.4925, 0.6446], ["O", 0.2631, 0.1223, 0.8566], ["O", 0.5703, 0.9037, 0.8627], ["O", 0.6377, 0.2244, 0.7012], ["Sn", 0.32, 0.886, 0.7755], ["O", 0.3869, 0.6798, 0.8349], ["O", 0.8476, 0.8612, 0.9155], ["O", 0.1203, 0.076, 0.6982], ["Sn", 0.3656, 0.7709, 0.8718], ["Sn", 0.1554, 0.5625, 0.8282], ["Sn", 0.1733, 0.6592, 0.9339], ["O", 0.3917, 0.3369, 0.8063], ["O", 0.7321, 0.4935, 0.8515], ["Sn", 0.8085, 0.8946, 0.7675], ["O", 0.2352, 0.3596, 0.6984], ["Sn", 0.6477, 0.1194, 0.7812], ["Ga", 0.5502, 0.8372, 0.8229], ["Sn", 0.6026, 0.5382, 0.871], ["O", 0.2043, 0.3437, 0.6444], ["O", 0.4672, 0.08, 0.7585], ["Sn", 0.4882, 0.6877, 0.9378], ["O", 0.6536, 0.8417, 0.9602], ["O", 0.0604, 0.1243, 0.8232], ["O", 0.1729, 0.8695, 0.7452], ["O", 0.5593, 0.2154, 0.8692], ["O", 0.985, 0.0487, 0.7556], ["Sn", 0.4281, 0.4024, 0.72], ["O", 0.3582, 0.2733, 0.9122], ["Sn", 0.9921, 0.6313, 0.6664], ["O", 0.2799, 0.2368, 0.7462], ["O", 0.3686, 0.7647, 0.9152], ["O", 0.7, 0.8194, 0.6425], ["O", 0.1829, 0.4692, 0.7941], ["O", 0.7216, 0.8934, 0.8077], ["Sn", 0.0887, 0.196, 0.7279], ["O", 0.1227, 0.3634, 0.8484], ["O", 0.4868, 0.0032, 0.6454], ["O", 0.6557, 0.7361, 0.749], ["O", 0.0101, 0.9921, 0.9613], ["O", 0.8499, 0.1506, 0.9611], ["O", 0.6114, 0.2525, 0.8039], ["Sn", 0.9981, 0.8304, 0.932], ["O", 0.0873, 0.5802, 0.7593], ["Sn", 0.9333, 0.1959, 0.8374], ["Ga", 0.7095, 0.8683, 0.8828], ["Sn", 0.5104, 0.7479, 0.7276], ["O", 0.1509, 0.4851, 0.9185], ["O", 0.7801, 0.2808, 0.75], ["O", 0.5481, 0.9086, 0.6999], ["O", 0.2549, 0.6556, 0.6926], ["O", 0.4971, 0.5187, 0.6456], ["Sn", 0.8502, 0.9883, 0.6663], ["O", 0.9141, 0.5137, 0.7033], ["O", 0.499, 0.0945, 0.9192], ["O", 0.3203, 0.9276, 0.8684], ["Sn", 0.0096, 0.6728, 0.7353], ["Sn", 0.1795, 0.1692, 0.9365], ["O", 0.349, 0.9916, 0.6919], ["O", 0.2056, 0.7695, 0.8111], ["O", 0.7102, 0.0026, 0.91], ["O", 0.9959, 0.656, 0.9154], ["Sn", 0.3058, 0.5232, 0.6688], ["O", 0.6833, 0.9993, 0.752], ["O", 0.6529, 0.3682, 0.9613], ["O", 0.8289, 0.5683, 0.7539], ["Sn", 0.2566, 0.2878, 0.8374], ["Sn", 0.1996, 0.9278, 0.8351], ["Ga", 0.6934, 0.3241, 0.8392], ["Sn", 0.6669, 0.1469, 0.8937], ["O", 0.5614, 0.6834, 0.8999], ["O", 0.3654, 0.6889, 0.6419], ["O", 0.8924, 0.1237, 0.7023], ["O", 0.5475, 0.3616, 0.7485], ["O", 0.1738, 0.0008, 0.9168], ["O", 0.8515, 0.6659, 0.9594], ["O", 0.8012, 0.1167, 0.6463], ["Sn", 0.4899, 0.1755, 0.6672], ["O", 0.8477, 0.1858, 0.7972], ["O", 0.1539, 0.8036, 0.9591], ["O", 0.9799, 0.4814, 0.9611], ["O", 0.7132, 0.7381, 0.8565], ["O", 0.1705, 0.7972, 0.6465], ["O", 0.0772, 0.3542, 0.7455], ["Sn", 0.9623, 0.3811, 0.7767], ["O", 0.009, 0.1611, 0.9173], ["O", 0.3928, 0.5399, 0.7429], ["O", 0.4996, 0.9469, 0.8023], ["O", 0.3658, 0.7488, 0.7556], ["Ga", 0.2177, 0.1986, 0.6658], ["O", 0.395, 0.2629, 0.6886], ["Sn", 0.8158, 0.4916, 0.9332], ["O", 0.1648, 0.6369, 0.8674], ["Ga", 0.5003, 0.3657, 0.9396], ["O", 0.0166, 0.8416, 0.8524], ["O", 0.3269, 0.6616, 0.9638], ["O", 0.0428, 0.7799, 0.6978], ["Ga", 0.2391, 0.5412, 0.7569], ["O", 0.6415, 0.3242, 0.6449], ["O", 0.4888, 0.5166, 0.9589], ["Sn", 0.8848, 0.8811, 0.8315], ["Sn", 0.6669, 0.6531, 0.67], ["O", 0.9484, 0.4452, 0.8169], ["O", 0.3455, 0.212, 0.9639], ["O", 0.8218, 0.3203, 0.9172], ["Sn", 0.7236, 0.4142, 0.7252], ["O", 0.1487, 0.3081, 0.9622], ["O", 0.0298, 0.0452, 0.6451], ["O", 0.316, 0.1382, 0.642], ["O", 0.2837, 0.0297, 0.7983], ["Ga", 0.1854, 0.9581, 0.7086], ["Sn", 0.7091, 0.1011, 0.7143], ["Sn", 0.3551, 0.8346, 0.6694], ["O", 0.6348, 0.5055, 0.7014], ["Ga", 0.8382, 0.0015, 0.9364], ["O", 0.4879, 0.6255, 0.6926], ["Sn", 0.9944, 0.3198, 0.9358], ["Sn", 0.4115, 0.2204, 0.7773], ["O", 0.647, 0.4778, 0.9122], ["Sn", 0.369, 0.11, 0.8907], ["O", 0.7897, 0.8279, 0.6934], ["O", 0.8563, 0.0098, 0.8595], ["O", 0.4028, 0.433, 0.8641], ["O", 0.7893, 0.231, 0.8571], ["O", 0.835, 0.6512, 0.6472]]}, "structure_after_r2scan": {"lattice_angstrom": [[9.567, 5.524, 0.0], [-9.567, 5.524, 0.0], [0.0, 0.0, 46.384]], "sites_fractional": [["Ga", 0.002, 0.4967, 0.6055], ["Ga", 0.1705, 0.8307, 0.6061], ["Ga", 0.0051, 0.0049, 0.6051], ["Ga", 0.1694, 0.3331, 0.6041], ["Ga", 0.3362, 0.6692, 0.6024], ["Ga", 0.3333, 0.164, 0.6026], ["Ga", 0.4995, 0.4995, 0.6054], ["Ga", 0.6701, 0.8314, 0.604], ["Ga", 0.5041, 0.0027, 0.6049], ["Ga", 0.6651, 0.3316, 0.6059], ["Ga", 0.8332, 0.6639, 0.6051], ["Ga", 0.8308, 0.1602, 0.6074], ["N", 0.167, 0.6651, 0.5904], ["N", 0.3339, 0.9957, 0.5907], ["N", 0.1688, 0.1679, 0.5899], ["N", 0.3346, 0.5013, 0.5905], ["N", 0.5051, 0.8367, 0.591], ["N", 0.4993, 0.3338, 0.5908], ["N", 0.6682, 0.6631, 0.5907], ["N", 0.8365, 0.9985, 0.5907], ["N", 0.6693, 0.1673, 0.5914], ["N", 0.8344, 0.498, 0.5918], ["N", 0.0031, 0.8336, 0.593], ["N", 0.999, 0.3283, 0.5923], ["Ga", 0.1661, 0.6664, 0.5489], ["Ga", 0.3332, 0.9987, 0.5489], ["Ga", 0.1667, 0.1669, 0.5485], ["Ga", 0.3337, 0.4999, 0.5487], ["Ga", 0.5013, 0.8347, 0.5489], ["Ga", 0.5005, 0.3341, 0.5491], ["Ga", 0.6669, 0.6659, 0.549], ["Ga", 0.834, 0.0006, 0.5492], ["Ga", 0.6675, 0.167, 0.5496], ["Ga", 0.8332, 0.4994, 0.5496], ["Ga", 0.0006, 0.8336, 0.5499], ["Ga", 0.9992, 0.3322, 0.5498], ["N", 0.0, 0.5, 0.5351], ["N", 0.1667, 0.8333, 0.5351], ["N", 0.0, 0.0, 0.5351], ["N", 0.1667, 0.3333, 0.5351], ["N", 0.3333, 0.6667, 0.5351], ["N", 0.3333, 0.1667, 0.5351], ["N", 0.5, 0.5, 0.5351], ["N", 0.6667, 0.8333, 0.5351], ["N", 0.5, 0.0, 0.5351], ["N", 0.6667, 0.3333, 0.5351], ["N", 0.8333, 0.6667, 0.5351], ["N", 0.8333, 0.1667, 0.5351], ["Ga", 0.0, 0.5, 0.4929], ["Ga", 0.1667, 0.8333, 0.4929], ["Ga", 0.0, 0.0, 0.4929], ["Ga", 0.1667, 0.3333, 0.4929], ["Ga", 0.3333, 0.6667, 0.4929], ["Ga", 0.3333, 0.1667, 0.4929], ["Ga", 0.5, 0.5, 0.4929], ["Ga", 0.6667, 0.8333, 0.4929], ["Ga", 0.5, 0.0, 0.4929], ["Ga", 0.6667, 0.3333, 0.4929], ["Ga", 0.8333, 0.6667, 0.4929], ["Ga", 0.8333, 0.1667, 0.4929], ["N", 0.1667, 0.6667, 0.4791], ["N", 0.3333, 1.0, 0.4791], ["N", 0.1667, 0.1667, 0.4791], ["N", 0.3333, 0.5, 0.4791], ["N", 0.5, 0.8333, 0.4791], ["N", 0.5, 0.3333, 0.4791], ["N", 0.6667, 0.6667, 0.4791], ["N", 0.8333, 1.0, 0.4791], ["N", 0.6667, 0.1667, 0.4791], ["N", 0.8333, 0.5, 0.4791], ["N", 0.0, 0.8333, 0.4791], ["N", 1.0, 0.3333, 0.4791], ["Ga", 0.1667, 0.6667, 0.4369], ["Ga", 0.3333, 1.0, 0.4369], ["Ga", 0.1667, 0.1667, 0.4369], ["Ga", 0.3333, 0.5, 0.4369], ["Ga", 0.5, 0.8333, 0.4369], ["Ga", 0.5, 0.3333, 0.4369], ["Ga", 0.6667, 0.6667, 0.4369], ["Ga", 0.8333, 1.0, 0.4369], ["Ga", 0.6667, 0.1667, 0.4369], ["Ga", 0.8333, 0.5, 0.4369], ["Ga", 0.0, 0.8333, 0.4369], ["Ga", 1.0, 0.3333, 0.4369], ["N", 0.0, 0.5, 0.4231], ["N", 0.1667, 0.8333, 0.4231], ["N", 0.0, 0.0, 0.4231], ["N", 0.1667, 0.3333, 0.4231], ["N", 0.3333, 0.6667, 0.4231], ["N", 0.3333, 0.1667, 0.4231], ["N", 0.5, 0.5, 0.4231], ["N", 0.6667, 0.8333, 0.4231], ["N", 0.5, 0.0, 0.4231], ["N", 0.6667, 0.3333, 0.4231], ["N", 0.8333, 0.6667, 0.4231], ["N", 0.8333, 0.1667, 0.4231], ["Ga", 0.0, 0.5, 0.3809], ["Ga", 0.1667, 0.8333, 0.3809], ["Ga", 0.0, 0.0, 0.3809], ["Ga", 0.1667, 0.3333, 0.3809], ["Ga", 0.3333, 0.6667, 0.3809], ["Ga", 0.3333, 0.1667, 0.3809], ["Ga", 0.5, 0.5, 0.3809], ["Ga", 0.6667, 0.8333, 0.3809], ["Ga", 0.5, 0.0, 0.3809], ["Ga", 0.6667, 0.3333, 0.3809], ["Ga", 0.8333, 0.6667, 0.3809], ["Ga", 0.8333, 0.1667, 0.3809], ["N", 0.1667, 0.6667, 0.3671], ["N", 0.3333, 1.0, 0.3671], ["N", 0.1667, 0.1667, 0.3671], ["N", 0.3333, 0.5, 0.3671], ["N", 0.5, 0.8333, 0.3671], ["N", 0.5, 0.3333, 0.3671], ["N", 0.6667, 0.6667, 0.3671], ["N", 0.8333, 1.0, 0.3671], ["N", 0.6667, 0.1667, 0.3671], ["N", 0.8333, 0.5, 0.3671], ["N", 0.0, 0.8333, 0.3671], ["N", 1.0, 0.3333, 0.3671], ["H", 0.3333, 1.0, 0.3451], ["H", 0.1667, 0.1667, 0.3451], ["H", 0.3333, 0.5, 0.3451], ["H", 0.5, 0.8333, 0.3451], ["H", 0.6667, 0.6667, 0.3451], ["H", 0.6667, 0.1667, 0.3451], ["H", 0.8333, 0.5, 0.3451], ["H", 0.0, 0.8333, 0.3451], ["H", 1.0, 0.3333, 0.3451], ["Ga", 0.9956, 0.4989, 0.0008], ["Ga", 0.1632, 0.8297, 0.9983], ["Ga", 0.0016, 0.0005, 0.0007], ["Ga", 0.1658, 0.3324, 0.0004], ["Ga", 0.3283, 0.6639, 0.0023], ["Ga", 0.3339, 0.1737, 0.001], ["Ga", 0.4973, 0.504, 0.9988], ["Ga", 0.6665, 0.8355, 0.9991], ["Ga", 0.4991, 0.0006, 0.0055], ["Ga", 0.6634, 0.3395, 0.9996], ["Ga", 0.8332, 0.6682, 0.9987], ["Ga", 0.8356, 0.1658, 0.9994], ["N", 0.1627, 0.6661, 0.0142], ["N", 0.3309, 0.0006, 0.0125], ["N", 0.165, 0.1665, 0.0149], ["N", 0.3316, 0.4992, 0.0145], ["N", 0.4987, 0.8337, 0.0144], ["N", 0.5002, 0.3394, 0.0146], ["N", 0.6664, 0.669, 0.0128], ["N", 0.8327, 0.9991, 0.0137], ["N", 0.6671, 0.1702, 0.0123], ["N", 0.8312, 0.5015, 0.014], ["N", 0.0005, 0.833, 0.0136], ["N", 0.9983, 0.3336, 0.014], ["Ga", 0.1656, 0.6666, 0.0561], ["Ga", 0.3311, 0.9998, 0.0561], ["Ga", 0.166, 0.1667, 0.0563], ["Ga", 0.3334, 0.4989, 0.0562], ["Ga", 0.5004, 0.8323, 0.0567], ["Ga", 0.5004, 0.335, 0.056], ["Ga", 0.6668, 0.6666, 0.0552], ["Ga", 0.8334, 0.9996, 0.0557], ["Ga", 0.6686, 0.1691, 0.056], ["Ga", 0.8332, 0.5009, 0.0558], ["Ga", 0.9997, 0.8329, 0.0556], ["Ga", 0.0004, 0.3337, 0.0559], ["N", 0.0, 0.5, 0.0698], ["N", 0.1667, 0.8333, 0.0698], ["N", 0.0, 0.0, 0.0698], ["N", 0.1667, 0.3333, 0.0698], ["N", 0.3333, 0.6667, 0.0698], ["N", 0.3333, 0.1667, 0.0698], ["N", 0.5, 0.5, 0.0698], ["N", 0.6667, 0.8333, 0.0698], ["N", 0.5, 0.0, 0.0698], ["N", 0.6667, 0.3333, 0.0698], ["N", 0.8333, 0.6667, 0.0698], ["N", 0.8333, 0.1667, 0.0698], ["Ga", 0.0, 0.5, 0.112], ["Ga", 0.1667, 0.8333, 0.112], ["Ga", 0.0, 0.0, 0.112], ["Ga", 0.1667, 0.3333, 0.112], ["Ga", 0.3333, 0.6667, 0.112], ["Ga", 0.3333, 0.1667, 0.112], ["Ga", 0.5, 0.5, 0.112], ["Ga", 0.6667, 0.8333, 0.112], ["Ga", 0.5, 0.0, 0.112], ["Ga", 0.6667, 0.3333, 0.112], ["Ga", 0.8333, 0.6667, 0.112], ["Ga", 0.8333, 0.1667, 0.112], ["N", 0.1667, 0.6667, 0.1258], ["N", 0.3333, 1.0, 0.1258], ["N", 0.1667, 0.1667, 0.1258], ["N", 0.3333, 0.5, 0.1258], ["N", 0.5, 0.8333, 0.1258], ["N", 0.5, 0.3333, 0.1258], ["N", 0.6667, 0.6667, 0.1258], ["N", 0.8333, 1.0, 0.1258], ["N", 0.6667, 0.1667, 0.1258], ["N", 0.8333, 0.5, 0.1258], ["N", 0.0, 0.8333, 0.1258], ["N", 1.0, 0.3333, 0.1258], ["Ga", 0.1667, 0.6667, 0.168], ["Ga", 0.3333, 1.0, 0.168], ["Ga", 0.1667, 0.1667, 0.168], ["Ga", 0.3333, 0.5, 0.168], ["Ga", 0.5, 0.8333, 0.168], ["Ga", 0.5, 0.3333, 0.168], ["Ga", 0.6667, 0.6667, 0.168], ["Ga", 0.8333, 1.0, 0.168], ["Ga", 0.6667, 0.1667, 0.168], ["Ga", 0.8333, 0.5, 0.168], ["Ga", 0.0, 0.8333, 0.168], ["Ga", 1.0, 0.3333, 0.168], ["N", 0.0, 0.5, 0.1818], ["N", 0.1667, 0.8333, 0.1818], ["N", 0.0, 0.0, 0.1818], ["N", 0.1667, 0.3333, 0.1818], ["N", 0.3333, 0.6667, 0.1818], ["N", 0.3333, 0.1667, 0.1818], ["N", 0.5, 0.5, 0.1818], ["N", 0.6667, 0.8333, 0.1818], ["N", 0.5, 0.0, 0.1818], ["N", 0.6667, 0.3333, 0.1818], ["N", 0.8333, 0.6667, 0.1818], ["N", 0.8333, 0.1667, 0.1818], ["Ga", 0.0, 0.5, 0.224], ["Ga", 0.1667, 0.8333, 0.224], ["Ga", 0.0, 0.0, 0.224], ["Ga", 0.1667, 0.3333, 0.224], ["Ga", 0.3333, 0.6667, 0.224], ["Ga", 0.3333, 0.1667, 0.224], ["Ga", 0.5, 0.5, 0.224], ["Ga", 0.6667, 0.8333, 0.224], ["Ga", 0.5, 0.0, 0.224], ["Ga", 0.6667, 0.3333, 0.224], ["Ga", 0.8333, 0.6667, 0.224], ["Ga", 0.8333, 0.1667, 0.224], ["N", 0.1667, 0.6667, 0.2378], ["N", 0.3333, 1.0, 0.2378], ["N", 0.1667, 0.1667, 0.2378], ["N", 0.3333, 0.5, 0.2378], ["N", 0.5, 0.8333, 0.2378], ["N", 0.5, 0.3333, 0.2378], ["N", 0.6667, 0.6667, 0.2378], ["N", 0.8333, 1.0, 0.2378], ["N", 0.6667, 0.1667, 0.2378], ["N", 0.8333, 0.5, 0.2378], ["N", 0.0, 0.8333, 0.2378], ["N", 1.0, 0.3333, 0.2378], ["H", 0.3333, 1.0, 0.2598], ["H", 0.1667, 0.1667, 0.2598], ["H", 0.3333, 0.5, 0.2598], ["H", 0.5, 0.8333, 0.2598], ["H", 0.6667, 0.6667, 0.2598], ["H", 0.6667, 0.1667, 0.2598], ["H", 0.8333, 0.5, 0.2598], ["H", 0.0, 0.8333, 0.2598], ["H", 1.0, 0.3333, 0.2598], ["O", 0.894, 0.8251, 0.7907], ["O", 0.0148, 0.5003, 0.6448], ["O", 0.2607, 0.1379, 0.856], ["O", 0.5621, 0.9059, 0.8617], ["O", 0.6372, 0.23, 0.7012], ["Sn", 0.3127, 0.8943, 0.7768], ["O", 0.3681, 0.6865, 0.8344], ["O", 0.8458, 0.8692, 0.9151], ["O", 0.1151, 0.0798, 0.6977], ["Sn", 0.3563, 0.7829, 0.8713], ["Sn", 0.1369, 0.5709, 0.8298], ["Sn", 0.1705, 0.666, 0.9332], ["O", 0.3842, 0.3528, 0.8041], ["O", 0.7393, 0.5127, 0.8507], ["Sn", 0.791, 0.8941, 0.7659], ["O", 0.2285, 0.3665, 0.6986], ["Sn", 0.6411, 0.1296, 0.7822], ["Ga", 0.536, 0.8384, 0.8223], ["Sn", 0.6004, 0.5382, 0.8714], ["O", 0.2055, 0.3445, 0.6438], ["O", 0.461, 0.0889, 0.7591], ["Sn", 0.4865, 0.6955, 0.9378], ["O", 0.6515, 0.8504, 0.9598], ["O", 0.0691, 0.1454, 0.8211], ["O", 0.1686, 0.8776, 0.7459], ["O", 0.566, 0.2369, 0.868], ["O", 0.9706, 0.0401, 0.7529], ["Sn", 0.4227, 0.4087, 0.7196], ["O", 0.3586, 0.2854, 0.9115], ["Sn", 0.9869, 0.6358, 0.6663], ["O", 0.274, 0.2362, 0.7451], ["O", 0.3645, 0.7733, 0.9146], ["O", 0.6953, 0.8216, 0.6428], ["O", 0.1627, 0.476, 0.7956], ["O", 0.7023, 0.8834, 0.8062], ["Sn", 0.0823, 0.1987, 0.728], ["O", 0.1141, 0.3749, 0.8487], ["O", 0.485, 0.0072, 0.6451], ["O", 0.6416, 0.7494, 0.744], ["O", 0.0146, 0.0002, 0.9608], ["O", 0.849, 0.158, 0.9602], ["O", 0.6152, 0.2691, 0.8042], ["Sn", 0.9979, 0.8403, 0.9316], ["O", 0.0734, 0.5793, 0.758], ["Sn", 0.9328, 0.1951, 0.8377], ["Ga", 0.6999, 0.8733, 0.8818], ["Sn", 0.4785, 0.7424, 0.7256], ["O", 0.1484, 0.493, 0.9171], ["O", 0.7754, 0.2936, 0.7509], ["O", 0.551, 0.9155, 0.6989], ["O", 0.289, 0.6771, 0.6965], ["O", 0.4965, 0.5266, 0.6447], ["Sn", 0.8483, 0.9912, 0.6663], ["O", 0.9114, 0.5213, 0.7031], ["O", 0.4991, 0.1073, 0.9177], ["O", 0.3194, 0.9438, 0.8665], ["Sn", 0.0041, 0.6827, 0.7354], ["Sn", 0.1794, 0.1756, 0.9356], ["O", 0.3479, 0.9995, 0.692], ["O", 0.1897, 0.778, 0.8114], ["O", 0.7115, 0.0158, 0.908], ["O", 0.9933, 0.6649, 0.9148], ["Sn", 0.3133, 0.5236, 0.668], ["O", 0.6804, 0.0144, 0.7532], ["O", 0.6533, 0.3741, 0.961], ["O", 0.8197, 0.5865, 0.752], ["Sn", 0.2547, 0.305, 0.8365], ["Sn", 0.1897, 0.943, 0.835], ["Ga", 0.7279, 0.3559, 0.8363], ["Sn", 0.6687, 0.1644, 0.8926], ["O", 0.5601, 0.6906, 0.9003], ["O", 0.3527, 0.6866, 0.6424], ["O", 0.887, 0.1288, 0.7018], ["O", 0.5425, 0.3705, 0.7481], ["O", 0.1714, 0.0089, 0.9151], ["O", 0.8508, 0.6736, 0.9591], ["O", 0.8005, 0.1183, 0.6456], ["Sn", 0.4879, 0.1819, 0.6676], ["O", 0.8426, 0.1935, 0.7985], ["O", 0.1538, 0.8112, 0.9585], ["O", 0.9817, 0.4896, 0.9606], ["O", 0.6963, 0.7354, 0.8559], ["O", 0.1705, 0.7996, 0.6464], ["O", 0.0694, 0.3522, 0.7473], ["Sn", 0.9527, 0.3853, 0.7773], ["O", 0.009, 0.1697, 0.9163], ["O", 0.3783, 0.5404, 0.7433], ["O", 0.4918, 0.9556, 0.8028], ["O", 0.3535, 0.7525, 0.7576], ["Ga", 0.2108, 0.1953, 0.6647], ["O", 0.3895, 0.2705, 0.6875], ["Sn", 0.816, 0.5005, 0.9333], ["O", 0.1532, 0.6517, 0.8684], ["Ga", 0.4993, 0.3714, 0.9397], ["O", 0.0052, 0.847, 0.8514], ["O", 0.3238, 0.666, 0.9631], ["O", 0.0538, 0.787, 0.6974], ["Ga", 0.2278, 0.5428, 0.7585], ["O", 0.64, 0.3239, 0.6444], ["O", 0.4894, 0.5237, 0.9586], ["Sn", 0.8593, 0.8608, 0.83], ["Sn", 0.6685, 0.6565, 0.6702], ["O", 0.9265, 0.4579, 0.8167], ["O", 0.3448, 0.2175, 0.9631], ["O", 0.8247, 0.3325, 0.9165], ["Sn", 0.7207, 0.4215, 0.7254], ["O", 0.1498, 0.3162, 0.9612], ["O", 0.0271, 0.0489, 0.6444], ["O", 0.3145, 0.1388, 0.6417], ["O", 0.2762, 0.0409, 0.7981], ["Ga", 0.186, 0.9683, 0.7096], ["Sn", 0.7043, 0.1039, 0.7146], ["Sn", 0.3543, 0.8424, 0.6695], ["O", 0.6321, 0.5011, 0.6993], ["Ga", 0.8354, 0.0109, 0.9348], ["O", 0.4886, 0.618, 0.6933], ["Sn", 0.9955, 0.3282, 0.9353], ["Sn", 0.4056, 0.2304, 0.7771], ["O", 0.6464, 0.4823, 0.912], ["Sn", 0.3754, 0.1284, 0.8886], ["O", 0.8037, 0.8301, 0.692], ["O", 0.8488, 0.0046, 0.8568], ["O", 0.4033, 0.4464, 0.8626], ["O", 0.7947, 0.2408, 0.8569], ["O", 0.8316, 0.6515, 0.6463]]}, "definitions": "The barrier for holes is the channel's valence edge less the insulator's, and that for electrons is the insulator's conduction edge less the channel's. By our own rule, the glass's valence edge passes over one filled level for every 20 anions, which in oxides usually puts it 0.2 to 0.7 eV under the highest, and with nitrogen can put it further. Its conduction edge passes over up to as many empty levels that are spread over fewer than ten atoms.", "notes_on_the_results": {"known_limit": "Against 12 measured cases on GaN and SiC, ten of this method's conduction edges were within about 0.8 eV, as often high as low. MgO's was about 3 eV too low, and that of an oxide of Al and Ti 1.5 eV too high. So a change in the barrier for electrons between insulators was no better than predicting none. "}, "run_times": ["r²SCAN and HSE06 on the channel's crystal (4 atoms): 11 s on 16 vCPUs (Intel Xeon).", "melt, quench and vibrations of the glass with PET-MAD, 6 runs (116 atoms): 1,945 to 2,359 s each on 4 vCPUs (AMD EPYC, Intel Xeon).", "r²SCAN relaxation of the glass in the DFT code, 6 runs (116 atoms): 123 to 520 s each on 16 vCPUs (AMD EPYC, Intel Xeon).", "levels of the glass in the DFT code, once with HSE06 and twice with dielectric-dependent PBE0, 6 runs (116 atoms): 634 to 884 s each on 16 vCPUs (Intel Xeon).", "melt and quench of the insulator on the channel with PET-MAD, 10 runs (293 atoms): 682 to 1,850 s each on 16 vCPUs (AMD EPYC, Intel Xeon).", "r²SCAN relaxation of the stack in the DFT code, 10 runs (383 atoms): 362 to 618 s each on 16 vCPUs (AMD EPYC, Intel Xeon)."]}